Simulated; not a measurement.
{"formula": "CsRb2EuF6", "space_group": "C2/m", "property": "band gap", "method": {"name": "HSE06, without phonons or spin–orbit coupling", "program": "dft", "known_error": "We have no test on trivalent europium, whose empty 4f level may set the gap, and in our tests on three chalcogenides of divalent europium, whose gaps start from 4f levels, HSE06 was 1 to 1.5 eV narrower than the measured gap."}, "notes": ["The least direct gap is taken within one spin.", "HSE06 with spin–orbit coupling isn't set up here for magnets.", "Spin–orbit coupling, which is left out, splits a partly filled f shell, and may change this gap markedly.", "Coordinates of k are in the reciprocal axes of the conventional cell.", "The remaining notes are on the crystal's structure and ground state.", "r²SCAN puts Eu's filled 4f levels too high, which narrows the gap of a compound of divalent Eu or closes it, and its volume can be 5% too small. It also binds trivalent Eu too weakly, by about 0.6 eV for each Eu atom beyond its usual error, in our test against measurement.", "r²SCAN can choose the wrong magnetic order, or give one to a crystal that really has none."], "caution": "The crystal's structure or ground state is in some doubt; see the notes after the results.", "values": {"band_gap_eV": 5.22, "gap_type": "indirect, but nearly direct", "valence_top_at": "zone-boundary point k = (0.5, 0.5, −0.5)", "conduction_bottom_at": "zone-boundary point k = (1, 0, −0.5)", "least_direct_gap_eV": 5.23, "least_direct_gap_at": "zone-boundary point k = (0.5, 0.5, −0.5)", "band_gap_with_spin_orbit_eV": null}, "structure": {"cell": {"a": 11.667, "b": 6.849, "c": 6.877, "beta": 122.86}, "sites": [["Cs", "2a", 0, 0, 0], ["Rb", "4i", 0.2454, 0, 0.7168], ["Eu", "2d", 0, 0.5, 0.5], ["F", "4i", 0.2981, 0, 0.1631], ["F", "8j", 0.0819, 0.2717, 0.375]], "relaxed_in": "r²SCAN", "starting_structure": "a calculated one from the Alexandria database"}, "ground_state": {"method": "r²SCAN", "program": "dft", "energy_above_hull_meV_per_atom": 42, "band_gap_eV": 0.98, "magnetic_order": "ferromagnetic", "kind_of_order_is_decided_in_this_method": false}, "notes_on_the_results": {"notes": ["Both edges belong to the majority spin.", "The remaining notes are on the crystal's structure and ground state.", "Its Eu has a moment of about 6 μB, which marks it as trivalent, or nearly so. The real trivalent ion has no moment in its ground state, since its orbital moment, which is left out here, cancels its spin. r²SCAN also puts its one empty majority-spin 4f level at or just above the Fermi level, which closes any real gap or makes it far too narrow.", "The magnetic order is undecided, since the lowest states are too close to rank with confidence."]}, "run_times": {"this_property": ["HSE06 single point with band energies (10 atoms, 3×3×3 k-mesh, bands at 7 k-points, spin-polarised): 23 s on 16 vCPUs (Intel Xeon)."]}}